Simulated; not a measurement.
{"formula": "CdZnTe2", "space_group": "P3m1", "property": "effective masses", "method": {"name": "r²SCAN+rVV10 without spin–orbit coupling or phonons, as the bare bands' conductivity masses, averaged over each edge's carriers at 300 K", "program": "The DFT code and BoltzTraP2 26.3.1", "known_error": "In our tests against HSE06 with spin–orbit coupling, r²SCAN's mean masses were 8% off for the electrons of 12 semiconductors and 13% off for the holes of nine, which were mostly too light."}, "notes": ["A carrier's mass is the harmonic mean over directions.", "The distance to the next band is the least at one k-point, among the states within 0.1 eV of the edge.", "Spin–orbit coupling on its heavy atoms can change the masses markedly.", "Spin–orbit coupling splits a degenerate valence top, and can make the holes' density-of-states mass lighter.", "The remaining notes are on the crystal's structure and ground state.", "The gap in r²SCAN+rVV10 is typically 20 to 30% too narrow, by our tests.", "With spin–orbit coupling a gap in r²SCAN+rVV10 is usually too narrow, so it needn't be nearer the real one than the gap without."], "structure": {"cell": {"a": 4.434, "c": 7.355}, "sites": [["Cd", "1a", 0, 0, 0], ["Zn", "1b", "1/3", "2/3", 0.4924], ["Te", "1a", 0, 0, 0.3819], ["Te", "1b", "1/3", "2/3", 0.8508]], "relaxed_in": "r²SCAN+rVV10", "starting_structure": "a calculated one from the Alexandria database"}, "values": {"electron_mass_mₑ": 0.12, "electron_masses_by_direction_mₑ": {"in the ab plane": 0.11, "along c": 0.13}, "electron_density_of_states_mass_mₑ": 0.11, "effective_density_of_conduction_states_at_300_K_per_cm3": 9.5e+17, "conduction_bottom_at": "Γ", "distance_to_the_next_conduction_band_eV": 0.83, "hole_mass_mₑ": 0.77, "hole_masses_by_direction_mₑ": {"in the ab plane": 0.65, "along c": 1.3}, "hole_density_of_states_mass_mₑ": 1.3, "effective_density_of_valence_states_at_300_K_per_cm3": 3.6e+19, "valence_top_at": "Γ", "distance_to_the_next_valence_band_eV": 0.0}, "ground_state": {"method": "r²SCAN+rVV10", "program": "dft", "energy_above_hull_meV_per_atom": 25, "magnetic_order": "none"}, "notes_on_the_results": {"notes": ["Two bands meet at the valence top.", "The remaining notes are on the crystal's structure and ground state.", "Another structure of this formula, one from the Materials Project in space group I-42d, lies 22 meV per atom below the crystal."]}, "run_times": {"this_property": ["r²SCAN+rVV10 single point with band energies, 4 runs (4 atoms, 75 k-points): from 5 s (bands at 54 k-points) to 9 s (bands at 102 k-points) on 4 vCPUs (AMD EPYC), summing to 28 s.", "r²SCAN+rVV10 single point with band energies, 2 runs (4 atoms, 75 k-points, bands at 320 k-points): 6 to 7 s each on 16 vCPUs (AMD EPYC).", "BoltzTraP2, band interpolation and Boltzmann transport (4 atoms, 4 bands, 401 irreducible k-points): 25 s on 4 vCPUs (AMD EPYC).", "Together these used 7.0 vCPU-minutes."]}}